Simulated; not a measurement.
{"formula": "RbYbGaTe3", "space_group": "Cmcm", "property": "Bader charges", "method": {"name": "r²SCAN+rVV10, with Bader's analysis of the density", "program": "our DFT code", "known_error": "In our tests on over 100 crystals, our DFT code's and VASP's mean charges of an element differed by 0.01 e in the median, and by about 0.3 e at most, in perchlorates, where our DFT code's match a calculation with all the electrons."}, "notes": ["Sites are numbered by element in the order of the structure's list, and are given only where an element's atoms differ by 0.05 e or more.", "A Bader charge is not an oxidation state: in a salt it's usually smaller, and in an alloy it also counts how the atoms share the space.", "Our own script averages the atoms' charges, and gives any maximum of the density on a bond between two like atoms of a non-metal or metalloid to those atoms.", "Electrons between the atoms, as in an electride, count as an atom's unless the density has a maximum there.", "The values leave out spin–orbit coupling.", "The remaining notes are on the crystal's structure and ground state.", "r²SCAN binds trivalent Yb too weakly, by about 0.6 eV for each Yb atom beyond its usual error, and divalent YbCl₂ by 0.4, in our tests against measurement.", "r²SCAN+rVV10 can give a metal moments that are too large, or that the real one lacks, and can choose the wrong order."], "caution": "The crystal's structure or ground state is in some doubt; see the notes after the results.", "structure": {"cell": {"a": 4.493, "b": 15.853, "c": 11.762}, "sites": [["Rb", "4c", 0, 0.2532, 0.25], ["Yb", "4a", 0, 0, 0], ["Ga", "4c", 0, 0.5382, 0.25], ["Te", "4c", 0, 0.9376, 0.25], ["Te", "8f", 0, 0.3706, 0.5643]], "relaxed_in": "r²SCAN+rVV10", "starting_structure": "a calculated one from the Open Quantum Materials Database"}, "values": {"mean_charges_e": {"Rb": 0.8, "Yb": 1.52, "Ga": 0.58, "Te": -0.97}, "charges_of_unlike_sites_e": {"Te1": -0.91, "Te2": -1.0}, "mean_basin_volumes_Å3": {"Rb": 29.6, "Yb": 17.5, "Ga": 18.2, "Te": 48.1}}, "ground_state": {"method": "r²SCAN+rVV10", "program": "our DFT code", "energy_above_hull_meV_per_atom": 31, "magnetic_order": "ferromagnetic", "kind_of_order_is_decided_in_this_method": false}, "notes_on_the_results": {"notes": ["The remaining notes are on the crystal's structure and ground state.", "The magnetic order is undecided, since the lowest states are too close to rank with confidence.", "r²SCAN puts ytterbium's filled 4f states too high, which often closes a gap, and then makes its magnetic order unreliable. In that functional the crystal's electrons nearly fill whole bands, so the real one may well be a semiconductor.", "Spin–orbit coupling takes the ground state's density of states at the Fermi level from 0.71 to 1.42 per eV per atom. So large a change may come from a sharp peak, and is then unreliable.", "Its moment on Yb probably comes from its 4f states lying too high, since divalent Yb has none."]}, "run_times": {"this_property": ["Our DFT code, r²SCAN+rVV10 single point with Bader charges (12 atoms, 320 k-points, spin-polarised): 79 s on 16 vCPUs (AMD EPYC)."]}}